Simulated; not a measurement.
{"formula": "MnPS3", "space_group": "P-31m", "property": "altermagnetism and spin splitting", "method": {"name": "r²SCAN+rVV10", "program": "dft", "known_error": "Its classing of a given order agreed with a second analysis for all 137 antiferromagnets in our tests, so it is as sure as the calculated order and structure."}, "notes": ["The remaining notes are on the crystal's structure and ground state.", "Without a U, the gap in r²SCAN+rVV10 of a compound with moments on an open d shell can be several times too narrow.", "r²SCAN+rVV10 can choose the wrong magnetic order, or give one to a crystal that really has none."], "values": {"is_altermagnet": false, "largest_spin_moment_within_a_sphere_μB": 4.33}, "measured": ["Measured on MnPS3 (C2/m): ordered moment 4.43 μB (for Mn, by neutron diffraction).", "Measured on Mn2P2S6 (monoclinic layered, antiferromagnetic, C2/m): ordered moment 4.43 μB (for Mn, neutron powder diffraction)."], "structure": {"cell": {"a": 6.029, "c": 6.502}, "sites": [["Mn", "2c", "1/3", "2/3", 0], ["P", "2e", 0, 0, 0.169], ["S", "6k", 0.3257, 0, 0.2486]], "relaxed_in": "r²SCAN+rVV10", "starting_structure": "a calculated one from the Open Quantum Materials Database"}, "ground_state": {"method": "r²SCAN+rVV10", "program": "dft", "energy_above_hull_meV_per_atom": 0, "magnetic_order": "antiferromagnetic"}, "notes_on_the_results": {"notes": ["In the calculated order, spins are opposed in all of the Mn–Mn pairs at 3.48 Å. The real crystal's pattern can be another.", "It isn't an altermagnet, since a translation takes one spin's atoms to the other's, which makes the two spins' bands the same at every k-point. None of the orders that were searched is one."]}}